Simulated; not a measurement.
{"formula": "Na3PS4", "space_group": "P-42_1c", "property": "relaxed structure and ground state", "method": {"name": "PBE", "program": "dft", "in_general": "The crystal is relaxed with density functional theory in a plane-wave PAW code, using PBE, a GGA functional, with spin. DFT starts from a learned potential's guess (PET-MAD or PET-OMat) where that lies near the starting structure, and from the starting structure too where the guess goes far. A few collinear magnetic orders are tried wherever a moment survives, and the relaxation keeps the starting symmetry unless such an order lowers it. All this is at 0 K, for perfectly ordered crystals, without zero-point energy, spin–orbit coupling, a Hubbard U or long-range dispersion forces."}, "structure": {"cell": {"a": 7.017, "c": 7.163}, "sites": [["Na", "2a", 0, 0, 0], ["Na", "4d", 0, 0.5, 0.0842], ["P", "2b", 0, 0, 0.5], ["S", "8e", 0.1511, 0.1895, 0.3348]], "relaxed_in": "PBE", "starting_structure": "a measured one from the Crystallography Open Database", "before_relaxation": {"space_group": "P-42_1c", "cell": {"a": 6.959, "c": 7.083}, "sites": [["Na", "2a", 0, 0, 0], ["Na", "4d", 0, 0.5, 0.0719], ["P", "2b", 0, 0, 0.5], ["S", "8e", 0.1545, 0.1859, 0.3339]]}}, "values": {"volume_Å3_per_atom": 22.05, "density_g_per_cm3": 2.15, "formation_energy_eV_per_atom": -0.893, "band_gap_eV": 2.25, "least_direct_gap_eV": 2.25, "magnetic_order": "none"}, "measured": ["Measured at 300 K: a = 6.959 Å and c = 7.083 Å (Nishimura et al., Journal of Materials Chemistry A, 2017; COD 7229732). The relaxed volume is 2.8% larger. In the measured cell, the relaxed fractional coordinates put every atom within 0.09 Å of its measured place."], "notes_on_the_results": {"notes": ["Relaxed Na₃PS₄: space group P-42_1c, 16 atoms in the primitive cell, 22.05 Å³ per atom, 2.15 g/cm³", "Neighbours: Na1 has 8 S (4 at 2.94 and 4 at 3.49 Å) [NaS₈ triangular dodecahedron]. Na2 has 6 S (2 at 2.85, 2 at 3.01 and 2 at 3.02 Å). P has 4 S at 2.07 Å. S has 1 P at 2.07 Å and 5 Na (4 at 2.85 to 3.02 and 1 at 3.49 Å). The shortest Na–Na distance is 3.56 Å and Na–P 3.56 Å.", "Formation energy: −0.893 eV per atom, from bcc Na (space group Im-3m), black P (space group Cmce; measured enthalpies usually start from red P or else from white P, which lies higher) and orthorhombic S₈ (space group Fddd).", "Magnetism: no moments survive from a start with parallel spins.", "Band gap (PBE): 2.25 eV, direct, at Γ."]}, "run_times": {"this_calculation": ["PBE single point, 2 runs (16 atoms): 8 s (36 k-points, spin-polarised) and 23 s (108 k-points) on 4 vCPUs.", "PBE relaxation (16 atoms, 36 k-points, 6 steps): 10 s on 4 vCPUs (AMD EPYC).", "PBE single point with band energies, 2 runs (16 atoms, 36 k-points): 13 s (bands at 3 k-points) and 30 s (bands at 42 k-points) on 4 vCPUs (Intel Xeon).", "Together these used 5.6 vCPU-minutes."]}}